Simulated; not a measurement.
{"formula": "Zr2CuZn16", "space_group": "R3m", "property": "plasma frequency and Fermi velocity", "method": {"name": "r²SCAN", "program": "The DFT code and BoltzTraP2 26.3.1", "known_error": "In our tests on 28 metals, its plasma frequencies missed the measured ones by 13% in the median and were mostly too high, most of all in the magnets Fe and FeSn, at 1.7 and 2.6 times the measured."}, "notes": ["BoltzTraP2 interpolated the bands from 1794 irreducible k-points. The sums over the Fermi surface are at 300 K, without spin–orbit coupling. The plasma frequency is Drude's, unscreened. All electrons are taken to have one mean free path λ, which isn't calculated. Correlations that make electrons heavier are left out."], "structure": {"cell": {"a": 8.667, "c": 12.739}, "sites": [["Zr", "3a", 0, 0, 0], ["Zr", "3a", 0, 0, 0.3335], ["Cu", "3a", 0, 0, 0.5658], ["Zn", "3a", 0, 0, 0.7661], ["Zn", "9b", 0.1625, 0.8375, 0.1499], ["Zn", "9b", 0.1638, 0.8362, 0.499], ["Zn", "9b", 0.1723, 0.8277, 0.8489], ["Zn", "18c", 0, 0.2978, 0.6655]], "relaxed_in": "r²SCAN", "starting_structure": "a calculated one from the Alexandria database"}, "values": {"plasma_frequency_eV": 3.91, "rms_fermi_velocity_1e5_m_per_s": 6.28, "resistivity_times_mean_free_path_1e-16_ohm_m2": 21.1, "lowest_plasma_frequency_eV": 3.86, "highest_plasma_frequency_eV": 4.01, "resistivity_times_mean_free_path_along_best_axis_1e-16_ohm_m2": 21.1, "resistivity_times_mean_free_path_along_worst_axis_1e-16_ohm_m2": 21.1}, "ground_state": {"method": "r²SCAN", "program": "dft", "energy_above_hull_meV_per_atom": 9, "magnetic_order": "none"}, "notes_on_the_results": {"notes": ["The plasma frequency is 3.86 eV in the ab plane and 4.01 along c, with a root mean square of 3.91. On their own k-mesh, these sums have 0.22 states per eV and atom at the Fermi level."]}, "run_times": {"this_property": ["r²SCAN single point with band energies, 10 runs (19 atoms, 175 k-points): from 16 s (bands at 44 k-points) to 5.3 min (bands at 897 k-points) on 16 vCPUs, summing to 18 min.", "BoltzTraP2, band interpolation and Boltzmann transport, 5 runs (19 atoms, 5 bands): from 4 s (44 irreducible k-points) to 20 s (1,794 irreducible k-points) on 4 vCPUs (AMD EPYC), summing to 39 s.", "Together these used 4.9 vCPU-hours."]}}